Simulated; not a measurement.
{"formula": "La(CO3)F", "space_group": "P-62m", "property": "band gap", "method": {"name": "HSE06, without phonons or spin–orbit coupling, but for the values that name the coupling", "program": "dft"}, "structure": {"cell": {"a": 7.255, "c": 4.922}, "sites": [["La", "3f", 0.3272, 0, 0], ["C", "3g", 0.6014, 0, 0.5], ["O", "3g", 0.423, 0, 0.5], ["O", "6i", 0.6851, 0, 0.2714], ["F", "1a", 0, 0, 0], ["F", "2c", "1/3", "2/3", 0]], "relaxed_in": "r²SCAN", "starting_structure": "a calculated one from the Materials Project"}, "values": {"band_gap_eV": 6.84, "gap_type": "indirect", "valence_top_at": "M", "conduction_bottom_at": "L", "least_direct_gap_eV": 7.03, "least_direct_gap_at": "M", "band_gap_with_spin_orbit_eV": 6.76}, "ground_state": {"method": "r²SCAN", "program": "dft", "energy_above_hull_meV_per_atom": 0, "band_gap_eV": 4.85, "magnetic_order": "none"}, "notes_on_the_results": {"notes": ["The gap with spin–orbit coupling is HSE06's, less the 0.08 eV that the coupling takes from the gap in r²SCAN on this structure."], "on_the_method": {"known_error": "In our tests on 19 crystals other than halides to which it gave over 6 eV, HSE06 missed the measured gap, mostly an edge of absorption, by 0.65 eV on average, and was usually too narrow."}}, "run_times": {"this_property": ["HSE06 single point with band energies (18 atoms, 36 k-points, bands at 2 k-points): 27 s on 16 vCPUs (AMD EPYC).", "r²SCAN+SOC single point with band energies (18 atoms, 80 k-points, with a search for the band edges): 58 s on 16 vCPUs (AMD EPYC).", "Together these used 23 vCPU-minutes.", "Of these, the runs added for a study of the band edges with spin–orbit coupling used 15 vCPU-minutes."]}}